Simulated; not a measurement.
{"formula": "BaGe6N8", "space_group": "Imm2", "property": "Seebeck coefficient against doping and temperature", "of": {"carriers": "electrons"}, "method": {"name": "Boltzmann equation at a constant relaxation time, on r²SCAN's bands with spin–orbit coupling", "program": "The DFT code and BoltzTraP2 26.3.1", "known_error": "In our only tests with gaps over 1 eV in r²SCAN, on three oxides and TiCoSb, whose gaps reach 2.2 eV, it fell short of all 14 measured coefficients, typically by a third."}, "notes": ["BoltzTraP2 interpolated the bands from 242 k-points that symmetry leaves distinct, and misses further points near the edges by about 1 meV.", "Each mass is that of one parabolic band with as many electrons and the same conductivity or Seebeck coefficient.", "The values without an axis are for grains of all orientations side by side.", "While one sign of carrier conducts, the coefficient depends on how the relaxation time changes with energy, and not on its length. The second set of values has scattering in proportion to the density of states, which in doped crystals missed measurements by more, nearly always falling short, and sometimes had the wrong sign.", "The highest power factor is sought among the dopings of 10¹⁷ to 10²¹ per cm³ that give the coefficient the carriers' own sign, and leave the Fermi level within 0.5 eV of the gap.", "Doping only moves the Fermi level in the static crystal's bands, which is crude at 10²¹ per cm³. Phonon drag and polarons are left out, and whether the crystal can be so doped or so heated isn't calculated.", "The remaining notes are on the crystal's structure and ground state.", "The gap in r²SCAN is typically 20 to 30% too narrow, by our tests."], "structure": {"cell": {"a": 8.325, "b": 9.773, "c": 5.105}, "sites": [["Ba", "2a", 0, 0, 0], ["Ge", "4d", 0, 0.3748, 0.4695], ["Ge", "8e", 0.2038, 0.3406, 0.9787], ["N", "4c", 0.2018, 0, 0.5572], ["N", "4d", 0, 0.3113, 0.1279], ["N", "8e", 0.185, 0.3061, 0.622]], "relaxed_in": "r²SCAN", "starting_structure": "a guess, made by putting other elements into another crystal's structure, and relaxing or resizing it with learned potentials"}, "values": {"net_doping_per_cm3": [1e+18, 1e+19, 1e+20, 1e+21], "seebeck_coefficient_microvolt_per_K": {"300 K": [-563, -367, -187, -53], "600 K": [-662, -464, -270, -101], "900 K": [-713, -515, -318, -136]}, "seebeck_coefficient_with_scattering_by_density_of_states_microvolt_per_K": {"300 K": [-479, -284, -118, -31], "600 K": [-590, -392, -204, -58], "900 K": [-650, -452, -258, -87]}, "seebeck_coefficient_by_axis_microvolt_per_K": {"a": {"300 K": [-578, -382, -202, -60], "600 K": [-678, -480, -285, -108], "900 K": [-724, -526, -329, -140]}, "b": {"300 K": [-550, -354, -174, -38], "600 K": [-643, -445, -251, -85], "900 K": [-695, -497, -300, -123]}, "c": {"300 K": [-551, -355, -174, -47], "600 K": [-649, -451, -258, -99], "900 K": [-706, -508, -312, -136]}}, "conductivity_over_relaxation_time_1e18_per_ohm_m_s": {"300 K": [0.034, 0.34, 3.3, 26], "600 K": [0.03, 0.29, 2.9, 24], "900 K": [0.025, 0.25, 2.5, 21]}, "conductivity_over_relaxation_time_by_axis_1e18_per_ohm_m_s": {"a": {"300 K": [0.045, 0.45, 4.7, 45], "600 K": [0.045, 0.45, 4.5, 41], "900 K": [0.041, 0.41, 4.1, 37]}, "b": {"300 K": [0.032, 0.32, 3.0, 18], "600 K": [0.024, 0.24, 2.3, 16], "900 K": [0.019, 0.19, 1.8, 14]}, "c": {"300 K": [0.025, 0.25, 2.3, 15], "600 K": [0.019, 0.19, 1.8, 14], "900 K": [0.016, 0.16, 1.5, 13]}}, "fermi_level_above_the_conduction_band_bottom_eV": {"300 K": [-0.1, -0.04, 0.04, 0.18], "600 K": [-0.26, -0.14, -0.02, 0.16], "900 K": [-0.46, -0.27, -0.09, 0.13]}, "conductivity_mass_in_electron_masses": {"300 K": [0.83, 0.83, 0.85, 1.1], "600 K": [0.95, 0.96, 0.98, 1.2], "900 K": [1.1, 1.1, 1.1, 1.3]}, "seebeck_mass_in_electron_masses": {"300 K": [1.7, 1.7, 1.8, 1.8], "600 K": [1.8, 1.8, 1.9, 1.8], "900 K": [1.8, 1.8, 1.8, 1.8]}, "highest_power_factor_over_relaxation_time_1e10_W_per_m_K2_s": {"300 K": 13, "600 K": 28, "900 K": 41}, "doping_at_that_power_factor_per_cm3": {"300 K": 2e+20, "600 K": 4e+20, "900 K": 6e+20}, "seebeck_coefficient_at_that_power_factor_microvolt_per_K": {"300 K": -133, "600 K": -160, "900 K": -169}, "gap_of_these_bands_eV": 3.44}, "ground_state": {"method": "r²SCAN", "program": "dft", "energy_above_hull_meV_per_atom": 0, "magnetic_order": "none"}, "notes_on_the_results": {"notes": ["The bands have a gap of 3.44 eV, against a gap of 3.44 eV without spin–orbit coupling.", "Within 0.3 eV of their bottom, the conduction bands have minima at a point near k = (0, 1, 0.24) (2 valleys), at a point near k = (0, 0.48, 0) (2 valleys, 0.04 eV higher) and at the zone-boundary point k = (0, 1, 0) (one valley, 0.29 eV higher). Here k is in the reciprocal axes of the conventional cell. Valleys with a barrier of under 15 meV between them count as one."]}, "run_times": {"this_property": ["r²SCAN+SOC single point with band energies, 3 runs (15 atoms, 45 k-points): from 23 s (bands at 42 k-points) to 65 s (bands at 172 k-points) on 16 vCPUs (AMD EPYC), summing to 2.0 min.", "BoltzTraP2, band interpolation and Boltzmann transport (15 atoms, 18 bands, 242 irreducible k-points): 9 s on 4 vCPUs (AMD EPYC).", "BoltzTraP2, band interpolation and search for valleys (15 atoms, 18 bands, 242 irreducible k-points): 4 s on 4 vCPUs (AMD EPYC).", "Together these used 33 vCPU-minutes."]}}